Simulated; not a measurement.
{"formula": "RhSbF6", "space_group": "Fm-3m", "property": "electric field gradients and quadrupole couplings", "method": {"name": "r²SCAN", "program": "dft", "known_error": "In our tests on 74 crystals, 83 quadrupole couplings of various elements lay typically 10% from the measured ones, and within 25% four times in five, though small ones can be far off."}, "notes": ["The gradients are for atoms at rest. Vzz is the tensor's principal value of largest size.", "Spin–orbit coupling is left out, which can move the gradients at and beside Sb. In our tests it moved some heavy elements' by next to nothing, and Bi's in Bi₂Se₃ by over half.", "The remaining notes are on the crystal's structure and ground state.", "In our tests on compounds of Rh, Ir, Pd, Pt or Au with oxygen or a halogen, the gap in r²SCAN was typically 30 to 50% narrower than HSE06's, which may itself be too wide.", "With spin–orbit coupling a gap in r²SCAN is usually too narrow, so it needn't be nearer the real one than the gap without."], "values": {"sites": {"Rh": {"Vzz_1e21_V_per_m2": 0.0}, "Sb": {"Vzz_1e21_V_per_m2": 0.0}, "F": {"Vzz_1e21_V_per_m2": 18.9, "asymmetry": 0.0, "Vzz_axis": "along ⟨100⟩ (along its bonds to Rh and Sb)"}}}, "structure": {"cell": {"a": 8.281}, "sites": [["Rh", "4a", 0, 0, 0], ["Sb", "4b", 0.5, 0.5, 0.5], ["F", "24e", 0.241, 0, 0]], "relaxed_in": "r²SCAN", "starting_structure": "a calculated one from the Alexandria database"}, "ground_state": {"method": "r²SCAN", "program": "dft", "energy_above_hull_meV_per_atom": 118, "magnetic_order": "none"}, "notes_on_the_results": {"notes": ["Among the atoms of F, Vzz lies along 3 different directions.", "By Löwdin's projections, F's p orbital along the axis of Vzz holds 1.68 electrons, and the two across it 1.97 each on average. These counts move charge from anions to cations, so they compare only between sites with like neighbours, and to about 0.03 electron. In our tests such counts followed large changes of a gradient, but not always those of about 10%."]}, "run_times": {"this_property": ["r²SCAN single point with electric field gradients (8 atoms, 7×7×7 k-mesh): 6 s on 4 vCPUs (AMD EPYC).", "r²SCAN single point (8 atoms, 7×7×7 k-mesh): 6 s on 4 vCPUs (AMD EPYC).", "Together these used 48 vCPU-seconds."]}}